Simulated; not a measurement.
{"formula": "TiRh4Al5", "space_group": "P4/mmm", "property": "relaxed structure and formation energy", "method": {"name": "r²SCAN", "program": "dft", "known_error": "On alloys and other crystals with few anions or none in our tests, it missed measured formation enthalpies by 0.05 eV per atom and volumes by 1.5% on average. Its competing phases and elements may have used any of our builds. Put on one zero, their energies agreed within 0.13 meV per atom in nine of ten, but about one magnetic run in fifty ended in another state."}, "notes": ["A learned potential took the relaxation's first steps, and DFT finished it. No distortion of lower symmetry was looked for, except any that an order of spins or orbitals brings, so the crystal may be unstable against one.", "The hull is built from a list of measured and predicted phases of these elements, in the same method. Most of those were relaxed by a learned potential and then loosely by DFT, which in a few left the potential's cell as it was.", "In our tests the cohesive energies of 22 transition metals missed by 0.4 eV per atom on average, and a compound carries its elements' errors in proportion.", "The states at the Fermi level are averaged over about 0.1 eV.", "A label such as Rh1 counts that element's sites, in the structure's order.", "The formation energy is relative to ω-Ti (lower in r²SCAN than its usual form), fcc Rh and fcc Al.", "Our list of phases has no other structure of this formula, so none was compared."], "caution": "Some of these results are doubtful; see the notes after them.", "values": {"formation_energy_eV_per_atom": -1.014, "energy_above_hull_meV_per_atom": 26, "cohesive_energy_eV_per_atom": 5.45, "band_gap_eV": 0.0, "states_at_fermi_level_per_eV_per_atom": 0.25, "unenhanced_sommerfeld_coefficient_mJ_per_K2_per_mol_of_atoms": 0.58, "density_g_per_cm3": 7.15, "volume_Å3_per_atom": 13.81, "magnetic_order": "antiferromagnetic", "kind_of_order_is_decided_in_this_method": true, "net_moment_μB_per_formula_unit": 0.0, "dimensions_of_bonding": 3, "is_polar": false, "nearest_neighbours_Å": {"Rh–Al": 2.56, "Ti–Al": 2.82}, "neighbours": {"Ti": "8 Al at 2.82 Å and 4 Ti at 2.96 Å", "Rh1": "8 Al (4 at 2.56 and 4 at 2.58 Å) and 5 Rh (4 at 2.96 and 1 at 3.00 Å)", "Rh2": "8 Al (4 at 2.57 and 4 at 2.59 Å) and 6 Rh (4 at 2.96, 1 at 2.99 and 1 at 3.00 Å)", "Al1": "8 Rh at 2.57 Å and 6 Al (4 at 2.96 and 2 at 3.02 Å)", "Al2": "4 Rh at 2.58 Å, 4 Ti at 2.82 Å and 5 Al (4 at 2.96 and 1 at 2.99 Å)", "Al3": "8 Rh (4 at 2.56 and 4 at 2.59 Å) and 6 Al (4 at 2.96, 1 at 2.99 and 1 at 3.02 Å)"}, "shortest_distances_of_other_pairs_Å": {"Ti–Rh": 3.4}, "lowest_mixture_of_other_formulas": [{"formula": "RhAl", "space_group": "Pm-3m", "share_of_atoms": 0.625, "formation_energy_eV_per_atom": -1.167, "structure_is_from": "the Materials Project"}, {"formula": "Ti8Rh7Al15", "space_group": "Imm2", "share_of_atoms": 0.375, "formation_energy_eV_per_atom": -0.83, "structure_is_from": "the Materials Project"}], "energy_above_that_mixture_meV_per_atom": 26}, "structure": {"cell": {"a": 2.957, "c": 15.796}, "sites": [["Ti", "1a", 0, 0, 0], ["Rh", "2g", 0, 0, 0.2151], ["Rh", "2g", 0, 0, 0.4052], ["Al", "1d", 0.5, 0.5, 0.5], ["Al", "2h", 0.5, 0.5, 0.1197], ["Al", "2h", 0.5, 0.5, 0.309]], "relaxed_in": "r²SCAN", "before_relaxation": {"source": "a calculated one from the Alexandria database", "space_group": "P4/mmm", "cell": {"a": 2.979, "c": 15.887}, "sites": [["Ti", "1a", 0, 0, 0], ["Rh", "2g", 0, 0, 0.2136], ["Rh", "2g", 0, 0, 0.4047], ["Al", "1d", 0.5, 0.5, 0.5], ["Al", "2h", 0.5, 0.5, 0.1177], ["Al", "2h", 0.5, 0.5, 0.3075]]}}, "notes_on_the_results": {"notes": ["Only some starts reach its moments, and DFT often gives such a metal moments that the real one lacks, so this one's may not be real.", "Its electrons could fill whole bands, but these overlap the next by at least 1.05 eV."]}, "run_times": {"relaxation_and_ground_state": ["The learned potential PET-MAD, first guess at the structure, which DFT may not use (10 atoms): 18 s on 4 vCPUs (AMD EPYC).", "r²SCAN single point, 8 runs (10 atoms): from 9 s (288 k-points, light settings) to 16 s (288 k-points, spin-polarised, light settings) on 4 vCPUs (AMD EPYC), summing to 1.7 min.", "r²SCAN single point, 6 runs (20 atoms, spin-polarised): from 9 s to 18 s (both of those: 144 k-points, light settings) on 16 vCPUs (AMD EPYC), summing to 82 s.", "r²SCAN relaxation, 6 runs: from 11 s (10 atoms, 648 k-points, 4 steps) to 19 s (20 atoms, 324 k-points, spin-polarised, 4 steps) on 16 vCPUs (AMD EPYC), summing to 81 s.", "r²SCAN single point with band energies (20 atoms, 324 k-points, bands at 106 k-points, spin-polarised): 30 s on 16 vCPUs (AMD EPYC).", "Together these used 59 vCPU-minutes."]}}